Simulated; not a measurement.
{"formula": "Pb3TeO6", "space_group": "R-3", "property": "relaxed structure and formation energy", "method": {"name": "r²SCAN", "program": "dft", "known_error": "On oxides and halides in our tests, it missed measured formation enthalpies by 0.07 eV per atom and volumes by 1% on average. Its competing phases and elements may have used any of our builds. Put on one zero, their energies agreed within 0.13 meV per atom in nine of ten, but about one magnetic run in fifty ended in another state."}, "notes": ["A learned potential took the relaxation's first steps, and DFT finished it. No distortion of lower symmetry was looked for, except any that an order of spins or orbitals brings, so the crystal may be unstable against one.", "The values with spin–orbit coupling rest on a further run, with no atom moved. All the others leave it out. In our tests on four compounds of Pb, formation energies lay 0.12 eV per atom below measured enthalpies on average without the coupling, and 0.03 below with it.", "The hull is built from a list of measured and predicted phases of these elements, in the same method. Most of those were relaxed by a learned potential and then loosely by DFT, which in a few left the potential's cell as it was.", "Without spin–orbit coupling, which lowers free atoms of Tl, Pb, Bi and Po, the cohesive energy is too high.", "A label such as Te1 counts that element's sites, in the structure's order.", "The formation energy is relative to fcc Pb, trigonal Te and O₂ molecules.", "The gap in r²SCAN is typically 20 to 30% too narrow, by our tests.", "With spin–orbit coupling a gap in r²SCAN is usually too narrow, so it needn't be nearer the real one than the gap without."], "structure": {"cell": {"a": 10.413, "c": 10.856}, "sites": [["Pb", "18f", 0.0363, 0.2602, 0.2057], ["Te", "3a", 0, 0, 0], ["Te", "3b", 0, 0, 0.5], ["O", "18f", 0.0098, 0.156, 0.896], ["O", "18f", 0.0553, 0.1766, 0.4005]], "relaxed_in": "r²SCAN", "before_relaxation": {"source": "a calculated one from the Alexandria database", "space_group": "R-3", "cell": {"a": 10.39, "c": 11.272}, "sites": [["Pb", "18f", 0.0379, 0.2626, 0.2063], ["Te", "3a", 0, 0, 0], ["Te", "3b", 0, 0, 0.5], ["O", "18f", 0.0128, 0.16, 0.898], ["O", "18f", 0.0461, 0.1778, 0.4033]]}}, "values": {"formation_energy_eV_per_atom": -1.214, "energy_above_hull_meV_per_atom": 48, "cohesive_energy_eV_per_atom": 3.99, "band_gap_eV": 2.48, "gap_is_direct": false, "least_direct_gap_eV": 2.67, "density_g_per_cm3": 8.26, "volume_Å3_per_atom": 16.99, "magnetic_order": "none", "formation_energy_with_spin_orbit_eV_per_atom": -1.114, "band_gap_with_spin_orbit_eV": 2.33, "least_direct_gap_with_spin_orbit_eV": 2.51, "dimensions_of_bonding": 3, "is_polar": false, "nearest_neighbours_Å": {"Te–O": 1.94, "Pb–O": 2.33}, "neighbours": {"Pb": "6 O at 2.33 to 2.99 Å [1 more O at 3.50 Å]", "Te1": "6 O at 1.94 Å [TeO₆ octahedron]", "Te2": "6 O at 1.96 Å [TeO₆ octahedron]", "O1": "1 Te at 1.94 Å and 3 Pb (1 at 2.38, 1 at 2.58 and 1 at 2.73 Å)", "O2": "1 Te at 1.96 Å and 3 Pb (1 at 2.33, 1 at 2.54 and 1 at 2.99 Å)"}, "shortest_distances_of_other_pairs_Å": {"Pb–Pb": 3.64}, "lowest_mixture_of_other_formulas": [{"formula": "Pb2TeO5", "space_group": "C2/c", "share_of_atoms": 0.533, "formation_energy_eV_per_atom": -1.255, "structure_is_from": "the Materials Project"}, {"formula": "Pb5TeO8", "space_group": "P2_1/c", "share_of_atoms": 0.467, "formation_energy_eV_per_atom": -1.269, "structure_is_from": "the Materials Project"}], "energy_above_that_mixture_meV_per_atom": 48}, "notes_on_the_results": {"notes": ["Through its 6 O, Pb shares edges with 4 Pb and 2 Te, and corners with 4 Pb (Pb–O–Pb 97 to 125°) and 2 Te. Through its 6 O, each Te shares edges with 6 Pb, and corners with 6 Pb.", "Learned potentials relaxed some other structures of this formula and put them higher, and DFT didn't calculate them. The nearest are in space groups P-1, P2_1/m and Cmcm, and are estimated to lie about 75, 75 and 120 meV per atom higher.", "The relaxed crystal is itself among the listed phases, one from Alexandria.", "No moments survive from a start with parallel spins.", "The band gap is indirect, from a point near k = (0.08, 0.5, 0.43) to a point near k = (0, 0, 0.94). The least direct gap lies at a point near k = (0, 0.08, 0.67). Here k is in the reciprocal axes of the conventional cell."]}, "run_times": {"relaxation_and_ground_state": ["The learned potential PET-MAD, first guess at the structure, which DFT may not use (20 atoms): 9 s on 4 vCPUs (Intel Xeon).", "r²SCAN single point, 2 runs (20 atoms): 12 s (3×3×3 k-mesh) and 30 s (32 k-points, spin-polarised) on 4 vCPUs (Intel Xeon).", "r²SCAN single point (20 atoms, 128 k-points): 10 s on 16 vCPUs (Intel Xeon).", "r²SCAN relaxation (20 atoms, 32 k-points, 6 steps): 10 s on 16 vCPUs (Intel Xeon).", "r²SCAN single point with band energies, 2 runs (20 atoms, 54 k-points): 13 s (bands at 34 k-points) and 16 s (bands at 36 k-points) on 16 vCPUs (Intel Xeon).", "r²SCAN single point with band energies (20 atoms, 54 k-points, bands at 15 k-points): 28 s on 4 vCPUs (Intel Xeon).", "r²SCAN+SOC single point with band energies, 2 runs (20 atoms, 3×3×3 k-mesh): 17 s (bands at 14 k-points) and 27 s (with a search for the band edges over many further k-points) on 16 vCPUs (Intel Xeon).", "Together these used 30 vCPU-minutes."]}}